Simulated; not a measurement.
{"formula": "SrH2Cl2", "space_group": "C2/m", "property": "orbital make-up of the electronic states", "method": {"name": "r²SCAN+rVV10, with Löwdin's projections of the states", "program": "our DFT code", "known_error": "In our tests on 61 crystals, our DFT code and VASP agreed within 0.05 eV on a centre and 1 point on a share nine times in ten, but another choice of orbitals often changes a share by 10 to 60% of itself, and typically moves a centre by 0.1 eV, or by 0.3 for an early metal's d and 0.7 for a metal's p."}, "notes": ["Our DFT code projects the states on free atoms' orbitals, made orthogonal by Löwdin's method, and our own script averages over energy, so counts and shares are approximate.", "A shell's centre is the mean energy of the middle 80% of its filled states, over all its element's atoms, and its marks are the means around their 10% and 90% points. Its count includes its share of the bonds, so a formally empty shell has one too.", "Energies are from the valence-band top, and states are counted down to −12 eV, or −17 for Cl 3p. A shell may have gaps between its marks, so its centre is a mean and needn't be a level. Weight in a distant band can pull a mark far out, and the centre too.", "The shares of the highest filled and the lowest empty state are means over any states that are degenerate with them. Those within 0.3 eV can differ, since a flatter band nearby can outweigh that state.", "The rest of the states lies in shells that aren't named, such as most elements' outer s, or in no orbital, as between the atoms. Most metals' empty p shells aren't projected on, so their neighbours' counts and shares take in part of that weight.", "The empty d shell of Sr is projected on for the shares, and not for the counts.", "The d shell of Sr is wide enough to take in part of the neighbours' states, so its weight in the filled states can be too high.", "The remaining notes are on the crystal's structure and ground state.", "The gap in r²SCAN+rVV10 is typically 20 to 30% too narrow, by our tests."], "values": {"filled_shells": {"H 1s": {"electrons_per_atom": 1.0, "centre_eV": -3.04, "lower_mark_eV": -3.1, "upper_mark_eV": -2.0}, "Cl 3p": {"electrons_per_atom": 5.8, "centre_eV": -0.8, "lower_mark_eV": -1.4, "upper_mark_eV": -0.3}}, "shares_within_0.3_eV_of_the_valence_band_top_percent": {"Cl 3p": 97, "H 1s": 1, "Sr 4d": 1, "the rest": 1}, "shares_within_0.3_eV_of_the_conduction_band_bottom_percent": {"Sr 4d": 71, "Cl 3p": 6, "H 1s": 1, "the rest": 22}, "shares_of_the_highest_filled_state_percent": {"Cl 3p": 93, "H 1s": 5, "the rest": 1}, "shares_of_the_lowest_empty_state_percent": {"Sr 4d": 80, "Cl 3p": 6, "the rest": 13}}, "structure": {"cell": {"a": 7.724, "b": 4.424, "c": 7.252, "beta": 109.02}, "sites": [["Sr", "2a", 0, 0, 0], ["H", "4i", 0.4537, 0, 0.5052], ["Cl", "4i", 0.2713, 0, 0.8003]], "relaxed_in": "r²SCAN+rVV10", "starting_structure": "a calculated one from the Alexandria database"}, "ground_state": {"method": "r²SCAN+rVV10", "program": "our DFT code", "energy_above_hull_meV_per_atom": 75, "magnetic_order": "none"}, "run_times": {"this_property": ["Our DFT code, r²SCAN+rVV10 single point with density of states, 2 runs (5 atoms, 196 k-points, 1,800-point k-mesh for the density of states): 11 to 19 s each on 16 vCPUs (Intel Xeon).", "Of these, the runs added for the analysis of the shells (methods run: r²SCAN+rVV10) used 5.1 vCPU-minutes.", "Of these, the runs added for the analysis of the band edges (methods run: r²SCAN+rVV10) used 2.9 vCPU-minutes.", "A calculation may also rest on runs that weren't added for it."]}}